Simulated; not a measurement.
{"material": "amorphous Si₆₆La₃₄ oxynitride with 26% N", "family": "silicate glasses and oxynitrides", "design": {"base": "Si", "second": "La", "second_percent": 34, "third": null, "third_percent": 0, "fourth": null, "fourth_percent": 0, "nitrogen": 26}, "nominal_atomic_percent": {"La": 12.98, "N": 16.07, "O": 45.75, "Si": 25.2}, "method": "One cell of this glass, which learned potentials quenched from the melt and DFT then relaxed. One cell's values scatter about the glass's. Springs kept the hot anions from pairing. So fast a quench leaves more disorder than a real glass has, and the composition may really crystallise or unmix. VASP then calculated the cells in r²SCAN+rVV10 at one k-point, without spin. A learned potential proposes how the ions follow a strain or a field, and directions in which it slides are pinned. That can leave one cell's modulus a fifth too high. The moduli are Voigt's averages, an upper bound. Neighbours are counted within 1.32 times the cation's usual distance to its three nearest anions, and their means are over the cations. The mean bond length averages each kind of bond's median. The formation energy is from the elements' crystals and molecules, with no correction. The electrons' responses are plain r²SCAN's. The spectrum is of independent electrons on a finer mesh, with the empty bands raised by HSE06's shift. Tauc's line is fitted where α is 30,000 to 200,000 per cm, and no gap is given where it ends well below the cells' lowest transitions. The index is at 633 nm, from ε∞ in a finite field, with that spectrum's dispersion.", "check_against_measurements": {"summary": "Against measurements on dense films and bulk glasses of oxides and oxynitrides, this method's mean error, and its root-mean-square error in a change, were: density 1% low and 5% (45 cases); Young's modulus 18% low and 21% (29 cases); index 1% high and 3% (34 cases); dielectric constant κ 3% low and 37% (76 cases); Tauc gap 13% low and 23% (31 cases, and 1 with no value). Over amorphous materials of all sorts, they were 1% high and 2% for 50 bond lengths, and 1% high and 13% for 53 coordination numbers. No formation energy or thermal conductivity was compared.", "properties": {"density": {"bar": "met", "least_change_taken_as_resolved": "12%"}, "Young's modulus": {"bar": "missed, with an error in a change of 21% (23% among films), against a bar of 11% and 64% for predicting no change", "least_change_taken_as_resolved": "26%"}, "refractive index": {"bar": "missed, with an error in a change of 4.1% among films, against a bar of 3.5% and 19% for predicting no change", "least_change_taken_as_resolved": "7%"}, "dielectric constant κ": {"bar": "missed, with an error in a change of 37% (45% among films), against a bar of 15% and 90% for predicting no change", "least_change_taken_as_resolved": "45%"}, "Tauc gap": {"bar": "missed, with an error in a change of 23%, against a bar of 9% and 39% for predicting no change", "least_change_taken_as_resolved": "26%"}, "mean bond length": {"bar": "missed, with an error in a change of 2.7% among films, against a bar of 2% and 22% for predicting no change", "least_change_taken_as_resolved": "4%"}, "mean coordination number": {"bar": "missed, with an error in a change of 13% (15% among films), against a bar of 10% and 69% for predicting no change", "least_change_taken_as_resolved": "17%"}}}, "atoms_in_the_cell": {"La": 13, "N": 15, "O": 45, "Si": 24}, "density_g_per_cm3": 4.056, "youngs_modulus_gpa": 84.691, "mean_coordination": 5.0, "mean_bond_length_angstrom": 2.072, "formation_energy_ev_per_atom": -2.757, "bulk_modulus_gpa": 68.477, "shear_modulus_gpa": 32.728, "failures": [], "structure_from_the_learned_potential": {"cubic_cell_side_angstrom": 11.197, "positions_angstrom": {"La": [[6.555, 8.881, 4.609], [10.454, 8.809, 4.863], [7.198, 3.924, 5.547], [2.381, 9.132, 10.635], [6.543, 1.741, 9.218], [1.589, 5.445, 9.204], [1.374, 6.007, 1.837], [3.838, 3.377, 2.911], [4.513, 1.131, 5.623], [2.434, 1.324, 8.918], [4.793, 6.356, 11.01], [8.952, 8.596, 1.18], [7.02, 1.071, 2.514]], "N": [[8.296, 8.306, 8.285], [8.451, 5.495, 7.57], [2.75, 9.832, 2.62], [4.585, 8.861, 0.684], [7.134, 8.821, 10.798], [4.077, 8.029, 3.565], [10.708, 4.76, 3.069], [9.861, 10.953, 0.444], [6.052, 0.16, 0.375], [6.05, 4.467, 7.698], [7.713, 3.739, 9.97], [4.829, 9.648, 6.621], [3.024, 5.536, 4.279], [7.244, 6.168, 9.993], [2.949, 8.815, 8.221]], "O": [[1.091, 7.887, 3.469], [8.086, 5.162, 3.355], [4.362, 1.723, 10.17], [5.689, 5.72, 3.796], [1.606, 3.121, 10.02], [9.7, 1.181, 2.711], [6.518, 5.193, 1.201], [9.007, 5.888, 0.995], [3.909, 5.856, 1.916], [11.064, 4.443, 8.077], [6.982, 7.535, 2.475], [3.249, 3.092, 5.23], [6.903, 0.0, 4.831], [0.876, 0.479, 2.084], [3.226, 0.534, 0.898], [8.963, 1.544, 5.119], [3.946, 4.768, 9.443], [10.366, 6.795, 6.831], [10.997, 2.293, 0.605], [5.633, 7.766, 8.712], [8.685, 10.516, 6.635], [7.068, 1.688, 6.805], [2.421, 6.83, 10.95], [9.768, 4.336, 5.649], [4.23, 2.545, 7.723], [8.917, 9.242, 3.367], [3.167, 1.154, 3.467], [1.027, 11.017, 10.085], [0.327, 4.92, 0.045], [1.99, 3.615, 1.474], [10.091, 10.246, 8.876], [11.134, 8.762, 10.886], [2.669, 0.092, 6.825], [3.198, 4.919, 7.07], [8.523, 3.609, 1.319], [2.23, 9.109, 5.418], [8.235, 7.618, 5.665], [10.958, 10.992, 4.723], [0.075, 2.453, 4.433], [4.904, 10.061, 9.539], [5.991, 2.58, 4.155], [7.524, 10.958, 8.885], [1.011, 4.604, 5.517], [5.519, 10.236, 2.925], [5.247, 2.311, 1.439]], "Si": [[4.378, 9.272, 2.295], [4.691, 1.162, 0.441], [4.684, 9.038, 8.236], [4.169, 6.343, 3.459], [9.279, 4.753, 2.228], [4.413, 4.161, 8.0], [11.016, 4.049, 4.562], [0.91, 3.409, 0.264], [10.656, 0.899, 1.36], [7.31, 4.931, 8.778], [10.778, 10.294, 10.374], [7.867, 4.795, 0.134], [5.766, 9.797, 10.991], [8.724, 7.148, 7.116], [7.15, 7.794, 9.487], [3.053, 9.698, 6.735], [6.851, 5.968, 2.632], [8.622, 10.036, 8.245], [2.45, 0.277, 2.342], [2.447, 8.685, 3.854], [10.078, 5.13, 7.086], [7.902, 0.603, 5.941], [10.327, 1.159, 4.253], [2.649, 4.55, 5.553]]}}, "structure_relaxed_by_dft": {"cubic_cell_side_angstrom": 11.176, "positions_angstrom": {"La": [[6.545, 8.865, 4.598], [10.427, 8.824, 4.871], [7.19, 3.922, 5.547], [2.395, 9.13, 10.615], [6.539, 1.737, 9.188], [1.583, 5.464, 9.187], [1.404, 5.991, 1.841], [3.86, 3.373, 2.907], [4.492, 1.117, 5.605], [2.421, 1.321, 8.887], [4.804, 6.356, 10.987], [8.936, 8.581, 1.187], [7.024, 1.08, 2.503]], "N": [[8.287, 8.275, 8.26], [8.442, 5.464, 7.568], [2.728, 9.81, 2.599], [4.579, 8.841, 0.682], [7.126, 8.8, 10.786], [4.058, 8.018, 3.563], [10.717, 4.768, 3.073], [9.833, 10.937, 0.448], [6.052, 0.164, 0.365], [6.04, 4.467, 7.693], [7.698, 3.724, 9.966], [4.808, 9.608, 6.592], [2.98, 5.546, 4.258], [7.251, 6.15, 9.993], [2.94, 8.771, 8.204]], "O": [[1.046, 7.875, 3.442], [8.086, 5.157, 3.365], [4.356, 1.718, 10.13], [5.68, 5.701, 3.824], [1.606, 3.12, 9.984], [9.679, 1.203, 2.711], [6.515, 5.172, 1.214], [9.015, 5.879, 1.002], [3.935, 5.845, 1.917], [11.046, 4.418, 8.078], [6.942, 7.517, 2.477], [3.242, 3.102, 5.212], [6.876, 0.009, 4.815], [0.873, 0.503, 2.081], [3.225, 0.533, 0.888], [8.948, 1.555, 5.11], [3.934, 4.77, 9.427], [10.357, 6.771, 6.817], [10.963, 2.299, 0.589], [5.631, 7.741, 8.711], [8.669, 10.484, 6.601], [7.048, 1.683, 6.793], [2.428, 6.837, 10.924], [9.741, 4.313, 5.641], [4.216, 2.543, 7.688], [8.881, 9.244, 3.361], [3.18, 1.144, 3.465], [1.018, 11.002, 10.065], [0.338, 4.919, 0.052], [2.008, 3.59, 1.46], [10.041, 10.247, 8.866], [11.101, 8.738, 10.856], [2.658, 0.076, 6.817], [3.197, 4.93, 7.053], [8.518, 3.592, 1.34], [2.198, 9.077, 5.402], [8.215, 7.575, 5.638], [10.953, 10.985, 4.721], [0.097, 2.457, 4.432], [4.867, 10.025, 9.528], [5.989, 2.59, 4.135], [7.446, 10.897, 8.827], [1.001, 4.606, 5.544], [5.5, 10.234, 2.92], [5.241, 2.316, 1.42]], "Si": [[4.365, 9.256, 2.294], [4.687, 1.162, 0.425], [4.674, 9.004, 8.211], [4.161, 6.335, 3.469], [9.286, 4.74, 2.235], [4.405, 4.158, 7.981], [11.003, 4.049, 4.565], [0.916, 3.4, 0.255], [10.629, 0.908, 1.356], [7.297, 4.91, 8.777], [10.745, 10.276, 10.358], [7.866, 4.785, 0.144], [5.759, 9.777, 10.968], [8.706, 7.112, 7.094], [7.156, 7.772, 9.48], [3.036, 9.654, 6.719], [6.838, 5.946, 2.647], [8.584, 10.0, 8.215], [2.444, 0.279, 2.336], [2.418, 8.662, 3.833], [10.064, 5.104, 7.079], [7.886, 0.604, 5.919], [10.317, 1.173, 4.247], [2.638, 4.559, 5.539]]}}, "run_times": ["melt and quench on the learned potential PET-MAD-S 1.6 (with VASP's single points, to correct its pressure), 6 runs (97 to 102 atoms): 5,275 to 6,925 s each on 4 vCPUs (AMD EPYC).", "r²SCAN+rVV10 relaxation in VASP, 6 runs (97 to 102 atoms): 302 to 851 s each on 16 vCPUs (AMD EPYC, Intel Xeon).", "r²SCAN response to a field in VASP, 4 runs (97 to 102 atoms): 1,239 to 2,644 s each on 16 vCPUs (AMD EPYC, Intel Xeon).", "r²SCAN+rVV10 force constants in VASP, 4 runs (97 to 102 atoms): 606 to 1,259 s each on 16 vCPUs (AMD EPYC, Intel Xeon).", "r²SCAN+rVV10 elastic constants in VASP, 6 runs (97 to 102 atoms): 767 to 1,830 s each on 16 vCPUs (AMD EPYC, Intel Xeon).", "HSE06 levels in VASP, 4 runs (97 to 102 atoms): 203 to 300 s each on 16 vCPUs (AMD EPYC, Intel Xeon).", "r²SCAN optical spectrum in VASP, 4 runs (97 to 102 atoms): 960 to 1,346 s each on 16 vCPUs (AMD EPYC, Intel Xeon)."]}